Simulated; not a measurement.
{"what": "the O 1s and Si 2p XPS lines at a defect", "defect": "a dangling bond on O, backed by one Si", "place": "4.2 Å into the amorphous SiO₂ from interface 1, Si(111) under SiO₂", "stack": "SiO₂ on Si(111)", "series": ["XPS lines: the dangling bonds of one stack, in a stack of SiO₂ on Si(111)"], "model": "The clean cell has 273 atoms and is 11.5 × 13.3 Å in the plane. It repeats 18 Å of Si and 12 Å of amorphous SiO₂, with no vacuum. In the plane the Si has r²SCAN's lattice constant (a = 5.444 Å). The film is one small, fully bonded network of about 2.3 g/cm³, which stands in for the glass. The channel's atoms with one, two and three bonds to O number 10, 1 and 0 at interface 1, and 10, 0 and 0 at interface 2. The cell is one of 48 networks that were annealed by switching bonds under a model of springs, with six H atoms on chosen sorts of site. The learned potential PET-MAD relaxed the lowest, and r²SCAN chose among eight for a low energy, a clean gap, a small field in the channel and a usual density. The cell was aged until 47 anneals and pushes with PET-MAD proposed nothing that r²SCAN put 0.01 eV lower. r²SCAN then relaxed its atoms and its period. A real interface has many local structures, and this is only one.", "method": "XPS binding energies by ΔSCF in VASP 6.6.1, with plane waves to 420 eV and PAW potentials, in the screened hybrid HSE06, the meta-GGA r²SCAN and the GGA PBEsol, each self-consistent. A binding energy is the total energy with one core electron taken from one atom, less the ground state's, with the atoms held. The valence electrons relax about the hole. The hole is spherical and has no spin, and the other core electrons are frozen, so there are no multiplets, spin–orbit splittings, satellites or widths. The structures were relaxed beforehand in our DFT code's HSE06. The runs have the one k-point (¼, ¼, ¼). The electron leaves the cell, and the hole's periodic images are removed by this study's own solution of Komsa and Pasquarello's model, with the layers' calculated optical permittivities. That leaves a lone hole at its nearest interface, with the thick layer on each side going on for ever, and with any layer of under 8.5 Å between them as it is. No layer has free carriers. The defect has the lowest form that a search found near its site, from starts that were built by rule or proposed by learned potentials. It's named as it was built, and its bonds show what it became. Only a few of the added and near atoms have a hole. Most near ones were picked for a bond to an added atom or for the largest change of their potential in our DFT code, so they aren't typical. Each charge has the spin that a search for lower electronic states found in our DFT code, and keeps it with the hole. Of the charges that stayed at the defect, those given are up to three that HSE06 has lowest as the Fermi level crosses the gap of Si, with the one at its top, and the neutral one of a bare O vacancy. None under −4 was tried, and those over +4 only for some impurities and added protons. The defect's own images are removed by that model too, with static permittivities, and its cell is lined up with the clean stack at the far atoms. The PAW files are H, O and Si_GW. VASP's warning from BRMIX comes once, as a charged cell's run starts from neutral atoms' densities, and is harmless there. Where mixing didn't settle, a run went on by direct minimisation, and any error from FEXCP is that first try's.", "known_errors": "Against measurements, this study's HSE06 values (r²SCAN's at metals) were off on average by 0.32 eV (28.4%) in 55 shifts of atoms at interfaces or defects (with the right sign in 50 of the 51 of 0.3 eV or more), 0.33 eV (12.1%) in 16 shifts between layers (with the right sign in 16 of the 16 of 0.3 eV or more) and 0.42 eV (42% of a typical shift of 1 eV) in 38 lines counted from another element's or from a metal's Fermi level. Our marks are 25% with nine right signs in ten for each of the first two groups, and 0.5 eV for the third. By those, the first misses. Without GeO₂'s values, whose miss led us to change Ge's PAW file, the first group was 0.29 eV (26.6%) off, and the first misses. 49 more measured values have no calculated one. A measured peak's assignment to a bonding is itself often inferred, and some were measured on another shell, as Ga's and Ge's 3d. Of the shifts in the first two groups, O's 12 were 0.50 eV (32.1%) off; Si's 36 were 0.20 eV (10.8%) off. As a test of the frozen core, HSE06's shifts between gas molecules were set against all-electron ΔSCF in PySCF: O 1s was, on average over 15 shifts, 0.02 eV (1%) off; Si 2p was, on average over 5 shifts, 0.26 eV (12%) too large. In r²SCAN, a cell of twice the area moved six shifts in three clean stacks by up to 0.04 eV (4% of a shift of 1 eV), and a 4 × 4 mesh of k-points by up to 0.01. A shift between two layers includes this model's interface dipole. Its error can only be judged from the band offsets, which have the functional's own error too. In our DFT code's HSE06 its barrier for holes from Si into amorphous SiO₂, as a mean over its interfaces, is 0.90 eV (20%) under the median of 4 laboratories' measurements. Over this study's defects the size checks average 0.02, 0.03 and 0.07 eV at charges 0, ±1 and ±2 (about 9, 3 and 6% of the initial-state changes), though far-reaching forms have none. At ±3 and ±4, where few have one, the correction for the defect's images averages 0.4 eV (25%). No higher charge has one, so those are the least sure. ", "notes": ["With the defect in charge +1, the defect has rebonded, and left the site at which it was built; Si146 lies 1.4 Å from its own site in the clean stack.", "With the defect in charge 0, the defect has rebonded, and left the site at which it was built; Si146 lies 1.4 Å from its own site in the clean stack.", "The Fermi levels given are this cell's. With the changes of HSE06's energies in a cell of twice the area, another charge is the lowest over 10% of the gap.", "An unpaired electron splits the lines of the atoms that it lies on, and the values are of the mean.", "A hole and its periodic images can pull an empty level under the filled ones, and the lowest state then has electrons in that level, which sudden photoemission need not put there. Where that happened or was likely, or the run didn't settle, the value is instead that of the state which direct minimisation reaches from the ground state's orbitals, with no empty bands, of which VASP warns. That is so in PBEsol for O152 in charge +1, and in r²SCAN for Si146 in charge +1 and Si178 in charge +1.", "No value is given where the hole pulls an empty level under the filled ones, and draws electrons into it, which sudden photoemission need not do. That is so in PBEsol for Si146 in charge +1.", "No value is given where the far atoms' levels don't move as a lone hole would move them, so that its images can't be removed. That is so in PBEsol for Si178 in charge +1."], "conventions": "A shift is positive where the binding energy is higher, and counts from a layer's mean line in the clean stack: O 1s from that of the amorphous SiO₂ and Si 2p from that of the Si. A mean line is that of the layer's regular inner atoms, with their mean initial state and the mean screening of up to three of them. A shift's initial-state part is that of the core's Kohn–Sham level in the ground state, and its final-state part is the rest, which comes from how the hole is screened. Each binding energy is calculated as a difference from the same line in a gas, and put on an absolute scale by the measured O 1s at 539.9 eV in H₂O (as given in Huang, J. Chem. Theory Comput., 20, 7990, 2024) and Si 2p at 107.3 eV in SiH₄ (as given in Ozaki, arXiv:1607.05544, 2016). A shift uses no measured value. The valence edge of Si is its bulk's, at the layer's middle in the clean stack, in each functional's own bands, and a crystal's includes spin–orbit coupling. Its distance from this cell's last filled level is our DFT code's, with r²SCAN's for PBEsol. A measurement from the Fermi level is higher by that level's height over the edge. An IAO charge is an atom's charge in our DFT code's intrinsic atomic orbitals, in HSE06, without the hole. Atoms keep their numbers in the clean stack. A depth counts from the plane that divides two layers, which an interface's own atoms can lie on either side of. Both interfaces are Si(111) under SiO₂. Added atoms follow the last. A change is an atom's binding energy with the defect, less its own in the clean stack. Places in Å count from the defect's centre, with z across the layers. In the model of the images the defect is three Gaussian charges of either sign, at that centre and 4 Å above and below it, which add up to its own and are fitted to the far atoms' levels. A size check is what a cell of twice the area, relaxed again, would add to a line's initial-state part, going by the potential at that atom in our DFT code's HSE06. The values don't include it.", "mean_lines_of_the_clean_stack": [{"line": "Si 2p", "layer": "Si", "inner_atoms": 96, "of_which_a_hole_counts_in_the_mean": 1, "shift_eV": "the zero", "Si 2p binding energy from the valence edge of Si, eV": {"HSE06": 99.15, "r²SCAN": 99.3, "PBEsol": 99.62}, "standard_deviation_of_their_initial_state_shifts_in_PBEsol_eV": 0.06, "slope_of_the_layer's_initial_state_shifts_along_z_in_PBEsol_eV_per_nm": 0.0, "part of the line that is screening by the other layers, in the continuum model, eV": 0.03}, {"line": "Si 2p", "layer": "amorphous SiO₂", "inner_atoms": 20, "of_which_a_hole_counts_in_the_mean": 3, "shift_eV": {"HSE06": 3.85, "r²SCAN": 3.96, "PBEsol": 3.58}, "Si 2p binding energy from the valence edge of Si, eV": {"HSE06": 103.0, "r²SCAN": 103.26, "PBEsol": 103.21}, "standard_deviation_of_their_initial_state_shifts_in_PBEsol_eV": 0.15, "slope_of_the_layer's_initial_state_shifts_along_z_in_PBEsol_eV_per_nm": 0.16, "part of the line that is screening by the other layers, in the continuum model, eV": -0.21}, {"line": "O 1s", "layer": "amorphous SiO₂", "inner_atoms": 45, "of_which_a_hole_counts_in_the_mean": 3, "shift_eV": "the zero", "O 1s binding energy from the valence edge of Si, eV": {"HSE06": 532.16, "r²SCAN": 532.48, "PBEsol": 532.66}, "standard_deviation_of_their_initial_state_shifts_in_PBEsol_eV": 0.13, "slope_of_the_layer's_initial_state_shifts_along_z_in_PBEsol_eV_per_nm": 0.16, "part of the line that is screening by the other layers, in the continuum model, eV": -0.2}], "the_same_atoms_in_the_clean_stack": [{"atom": "O152", "place": "4.5 Å into the amorphous SiO₂ from interface 1", "bonds_angstrom": {"H153": 0.957, "Si162": 1.62}, "bond_angles_degrees": [118], "iao_charge": -0.85, "O 1s shift, eV": {"HSE06": 0.42, "r²SCAN": 0.42, "PBEsol": 0.36}, "parts_of_PBEsol's_shift_eV": {"initial_state": 0.03, "final_state": 0.33}}, {"atom": "Si146", "place": "1.4 Å into the amorphous SiO₂ from interface 1", "bonds_angstrom": {"H147": 1.48, "O256": 1.642, "O199": 1.651, "Si135": 2.342}, "iao_charge": 1.18, "Si 2p shift, eV": {"HSE06": 2.08, "r²SCAN": 2.16, "PBEsol": 1.89}, "parts_of_PBEsol's_shift_eV": {"initial_state": 0.69, "final_state": 1.2}}, {"atom": "Si178", "place": "2.1 Å into the amorphous SiO₂ from interface 1", "bonds_angstrom": {"O220": 1.598, "O208": 1.614, "O217": 1.629, "O199": 1.633}, "iao_charge": 1.83, "Si 2p shift, eV": {"HSE06": 3.56, "r²SCAN": 3.68, "PBEsol": 3.28}, "parts_of_PBEsol's_shift_eV": {"initial_state": 1.35, "final_state": 1.93}}], "with_the_defect": [{"charge": "+1", "net_spin_moment_mu_B": 0, "Fermi levels at which our DFT code's HSE06 has it lowest of the charges that stayed at the defect, in eV over the valence edge of Si where that layer comes nearest, in a gap of 1.13 eV": [0.0, 0.22], "place": "4.2 Å into the amorphous SiO₂ from interface 1", "new_bonds_angstrom": {"Si146–O152": 1.63}, "broken_bonds_angstrom": {"Si135–Si146": 4.11}, "atoms_with_a_hole": [{"atom": "O152", "which": "0.0 Å from the defect's centre", "place": "4.2 Å into the amorphous SiO₂ from interface 1", "bonds_angstrom": {"Si146": 1.633, "Si162": 1.636}, "bond_angles_degrees": [150], "iao_charge": -0.92, "O 1s shift, eV": {"HSE06": 0.27, "r²SCAN": 0.26, "PBEsol": 0.21}, "parts_of_PBEsol's_shift_eV": {"initial_state": 0.53, "final_state": -0.32}, "change_eV": {"HSE06": -0.15, "r²SCAN": -0.16, "PBEsol": -0.15}, "parts_of_PBEsol's_change_eV": {"initial_state": 0.49, "final_state": -0.64}, "size_check_eV": 0.0}, {"atom": "Si146", "which": "1.6 Å from the defect's centre", "place": "2.6 Å into the amorphous SiO₂ from interface 1", "bonds_angstrom": {"H147": 1.472, "O256": 1.63, "O152": 1.633, "O199": 1.649}, "iao_charge": 1.59, "Si 2p shift, eV": {"HSE06": 3.88, "r²SCAN": 3.92}, "change_eV": {"HSE06": 1.8, "r²SCAN": 1.77}, "size_check_eV": 0.01}, {"atom": "Si178", "which": "4.0 Å from the defect's centre", "place": "2.2 Å into the amorphous SiO₂ from interface 1", "bonds_angstrom": {"O220": 1.589, "O208": 1.617, "O217": 1.636, "O199": 1.645}, "iao_charge": 1.84, "Si 2p shift, eV": {"HSE06": 4.15, "r²SCAN": 4.23}, "change_eV": {"HSE06": 0.58, "r²SCAN": 0.55}, "size_check_eV": 0.0}], "near_atoms_angstrom": {"O152": [0.0, 0.0, 0.0], "Si146": [-0.48, 0.16, -1.55], "Si162": [1.19, -0.21, 1.1], "H147": [0.41, -0.63, -2.41], "O256": [-0.33, 1.74, -1.96], "O250": [2.63, -0.07, 0.32], "O216": [0.92, 0.72, 2.41], "O224": [1.2, -1.68, 1.72], "O199": [-2.01, -0.34, -1.89], "O259": [-0.8, -3.09, 0.94], "Si171": [0.77, -3.13, 1.22], "Si174": [0.55, 3.1, -2.03], "O220": [-2.78, -2.48, -0.68], "O265": [1.5, -3.56, -0.17], "Si183": [0.17, 1.43, 3.66], "O223": [2.11, 2.84, -1.74], "Si178": [-3.06, -1.6, -1.97]}, "PBEsol's initial-state changes of the near atoms' lines, with no hole, eV": {"O152 1s": 0.49, "Si146 2p": 0.8, "Si162 2p": 0.61, "O256 1s": 0.3, "O250 1s": 0.37, "O216 1s": 0.31, "O224 1s": 0.28, "O199 1s": 0.47, "O259 1s": 0.27, "Si171 2p": 0.24, "Si174 2p": 0.3, "O220 1s": 0.22, "O265 1s": 0.24, "Si183 2p": 0.27, "O223 1s": 0.32, "Si178 2p": 0.48}}, {"charge": "0", "net_spin_moment_mu_B": 1, "hirshfeld_spins_in_dft's_HSE06": {"Si135": 0.56}, "Fermi levels at which our DFT code's HSE06 has it lowest of the charges that stayed at the defect, in eV over the valence edge of Si where that layer comes nearest, in a gap of 1.13 eV": [0.23, 1.13], "place": "4.2 Å into the amorphous SiO₂ from interface 1", "new_bonds_angstrom": {"Si146–O152": 1.64}, "broken_bonds_angstrom": {"Si135–Si146": 3.79}, "atoms_with_a_hole": [{"atom": "O152", "which": "0.0 Å from the defect's centre", "place": "4.2 Å into the amorphous SiO₂ from interface 1", "bonds_angstrom": {"Si162": 1.628, "Si146": 1.641}, "bond_angles_degrees": [150], "iao_charge": -0.92, "O 1s shift, eV": {"HSE06": -0.11, "r²SCAN": -0.1, "PBEsol": -0.13}, "parts_of_PBEsol's_shift_eV": {"initial_state": 0.19, "final_state": -0.32}, "change_eV": {"HSE06": -0.53, "r²SCAN": -0.52, "PBEsol": -0.49}, "parts_of_PBEsol's_change_eV": {"initial_state": 0.16, "final_state": -0.65}, "size_check_eV": 0.0}, {"atom": "Si146", "which": "1.6 Å from the defect's centre", "place": "2.6 Å into the amorphous SiO₂ from interface 1", "bonds_angstrom": {"H147": 1.469, "O256": 1.628, "O152": 1.641, "O199": 1.646}, "iao_charge": 1.58, "Si 2p shift, eV": {"HSE06": 3.49, "r²SCAN": 3.59, "PBEsol": 3.19}, "parts_of_PBEsol's_shift_eV": {"initial_state": 1.18, "final_state": 2.01}, "change_eV": {"HSE06": 1.41, "r²SCAN": 1.43, "PBEsol": 1.29}, "parts_of_PBEsol's_change_eV": {"initial_state": 0.49, "final_state": 0.8}, "size_check_eV": 0.0}, {"atom": "Si178", "which": "4.0 Å from the defect's centre", "place": "2.2 Å into the amorphous SiO₂ from interface 1", "bonds_angstrom": {"O220": 1.595, "O208": 1.618, "O217": 1.631, "O199": 1.643}, "iao_charge": 1.84, "Si 2p shift, eV": {"HSE06": 3.82, "r²SCAN": 3.93, "PBEsol": 3.51}, "parts_of_PBEsol's_shift_eV": {"initial_state": 1.54, "final_state": 1.97}, "change_eV": {"HSE06": 0.26, "r²SCAN": 0.25, "PBEsol": 0.23}, "parts_of_PBEsol's_change_eV": {"initial_state": 0.19, "final_state": 0.04}, "size_check_eV": -0.02}], "near_atoms_angstrom": {"O152": [0.0, 0.0, 0.0], "Si162": [1.2, -0.21, 1.08], "Si146": [-0.49, 0.16, -1.56], "H147": [0.4, -0.64, -2.41], "O256": [-0.34, 1.74, -1.93], "O250": [2.64, -0.06, 0.3], "O216": [0.94, 0.71, 2.4], "O224": [1.21, -1.68, 1.71], "O199": [-2.03, -0.35, -1.84], "O259": [-0.81, -3.05, 0.91], "Si171": [0.76, -3.12, 1.2], "Si174": [0.56, 3.1, -2.05], "O220": [-2.82, -2.51, -0.71], "O265": [1.49, -3.55, -0.19], "Si183": [0.18, 1.43, 3.64], "O223": [2.12, 2.84, -1.76], "Si178": [-3.08, -1.6, -1.99]}, "PBEsol's initial-state changes of the near atoms' lines, with no hole, eV": {"O152 1s": 0.16, "Si162 2p": 0.33, "Si146 2p": 0.49, "O256 1s": -0.02, "O250 1s": 0.13, "O216 1s": 0.07, "O224 1s": 0.03, "O199 1s": 0.14, "O259 1s": 0.05, "Si171 2p": 0.01, "Si174 2p": 0.0, "O220 1s": -0.06, "O265 1s": 0.04, "Si183 2p": 0.05, "O223 1s": 0.02, "Si178 2p": 0.19}}], "agreement_of_the_functionals_on_the_changes": {"margin": 0.1, "all methods": {"on_each_atom's_sign": {"agree": 6, "disagree": 0}, "on_each_pair's_order": {"agree": 15, "disagree": 0}}, "r²SCAN against HSE06": {"on_each_atom's_sign": {"agree": 6, "disagree": 0}, "on_each_pair's_order": {"agree": 15, "disagree": 0}, "mean_difference": -0.00833, "mean_absolute_difference_as_percent_of_the_mean_size": 2.3, "mean_absolute_difference_in_changes_between_atoms_as_percent_of_their_mean_size": 2.2}, "PBEsol against HSE06": {"on_each_atom's_sign": {"agree": 4, "disagree": 0}, "on_each_pair's_order": {"agree": 6, "disagree": 0}, "mean_difference": -0.0275, "mean_absolute_difference_as_percent_of_the_mean_size": 8.1, "mean_absolute_difference_in_changes_between_atoms_as_percent_of_their_mean_size": 8.2}}, "median minutes for one hole on 32 CPUs, with each functional starting from the last one's orbitals": {"PBEsol": 5.1, "r²SCAN": 6.1, "HSE06": 26.2}, "run_times": ["single points of the ground state in VASP, in PBEsol, then r²SCAN, then HSE06, 3 runs (272 to 273 atoms): 3,846 to 4,358 s each on 32 vCPUs (AMD EPYC, Intel Xeon).", "single points with a core hole in VASP, in PBEsol, then r²SCAN, then HSE06, 16 runs (272 to 273 atoms): 1,648 to 4,009 s each on 32 vCPUs (AMD EPYC, Intel Xeon).", "single points with a core hole and no empty bands in VASP, from PBEsol's ground state, in PBEsol (272 atoms): 383 s on 32 vCPUs (AMD EPYC).", "single points with a core hole and no empty bands in VASP, from PBEsol's ground state, in PBEsol, then r²SCAN, 2 runs (272 atoms): 599 to 931 s each on 32 vCPUs (AMD EPYC)."]}